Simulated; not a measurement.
{"formula": "Ti4SnSe8", "space_group": "R-3m", "property": "magnetocrystalline anisotropy and orbital moments", "method": {"name": "r²SCAN with spin–orbit coupling, in the projected form, by second variation, summed by tetrahedra, without the spins' canting", "program": "dft", "known_error": "On 20 ferromagnetic metals in our tests, given their measured structures and orders, it had the measured easy direction for 16 and the anisotropy constant within a factor of two for 10, but another order can reverse its sign. r²SCAN has no unique form for spins that can tilt. On 60 random magnets with small cells, in the DFT code but with smearing, older PAW data and coarser k-meshes, the spin–orbit part in its multicollinear form, which we trust less, differed from the projected form's by a median of 21%, and had the other sign for 6."}, "notes": ["The anisotropy is for 0 K, and includes the dipolar energy. We haven't tested the orbital moments against measurements.", "An element's sites are numbered as they come in the structure.", "The remaining notes are on the crystal's structure and ground state.", "Without a U, r²SCAN can turn an insulating sulfide or selenide with moments into a metal, as r²SCAN did GaV₄S₈ in our tests, though most such metals had no gap in HSE06 either.", "r²SCAN can give a metal moments that are too large, or that the real one lacks, and can choose the wrong order."], "caution": "The crystal's structure or ground state is in some doubt; see the notes after the results.", "values": {"anisotropy_constant_MJ_per_m3": -0.087, "anisotropy_energy_meV_per_magnetic_atom": -0.043, "easy_plane_at_right_angles_to": "c", "direction_is_clear_of_the_k_point_error": true, "spin_magnetisation_T": 0.07, "orbital_moments_μB": {"spins along c": {"Ti1": -0.006, "Ti2": -0.007, "Se1": 0.004, "Se2": 0.003}, "spins along a": {"Ti1": -0.011, "Ti2": -0.006, "Se1": 0.003, "Se2": 0.002}}}, "structure": {"cell": {"a": 7.232, "c": 21.107}, "sites": [["Ti", "3a", 0, 0, 0], ["Ti", "9e", 0.5, 0, 0], ["Sn", "3b", 0, 0, 0.5], ["Se", "6c", 0, 0, 0.2625], ["Se", "18h", 0.1655, 0.8345, 0.0724]], "relaxed_in": "r²SCAN", "starting_structure": "a calculated one from the Alexandria database"}, "ground_state": {"method": "r²SCAN", "program": "dft", "energy_above_hull_meV_per_atom": 29, "magnetic_order": "ferromagnetic", "kind_of_order_is_decided_in_this_method": false}, "notes_on_the_results": {"notes": ["Spin–orbit coupling is added to the collinear state by second variation. In r²SCAN the spin moments within atomic spheres are Ti1 0.57, Ti2 0.39, Se1 −0.04 μB.", "The spins lie in the plane at right angles to c. Along c they cost 0.043 meV per magnetic atom more, so K = −0.087 MJ/m³, to within about 0.008 from the k-points and how they are summed.", "In meV per magnetic atom, the energy along a less that along c is made of −0.0336 from spin–orbit coupling in second variation with smearing, −0.0083 from removing the smearing and −0.0012 from the dipolar fields between the atoms (without a sample's shape). Half the change in each element's spin–orbit energy is Ti +0.0006, Sn −0.0025, Se −0.0338. That splits what two elements cause together equally between them, and would add up to the first part if second order were exact.", "Orbital moments are means over a site's atoms, projected on orthogonalised (Löwdin) atomic orbitals, in second variation, and positive where parallel to the atom's spin.", "The anisotropy field 2|K|/M would be 3.09 T, but no field, magnetic hardness or energy product is given as a value where μ₀M is under 0.2 T.", "The dipolar part is summed over the spin density of the run without spin–orbit coupling. It leaves out each atom's field on itself, taking an atom to be all the points that lie nearest to it.", "In its projected form, r²SCAN sees the spin density only along the direction that is being tested, so a tilt of the spins away from that direction has no exchange field. Symmetry lets the spins cant when they lie along some of these directions. The projected form leaves out the energy of that canting, which can exceed the whole anisotropy, and reverse its sign.", "The finest k-mesh has 1,000 points. The directions' energies are summed on it by tetrahedra, which have no smearing but converge more slowly with the k-mesh. The density, the spin and orbital moments and the elements' shares have a Gaussian smearing of 0.1 eV. The PAW data and the cutoff, of 495 eV, are the defaults of the DFT code.", "The remaining notes are on the crystal's structure and ground state.", "The magnetic order is undecided, since the lowest states are too close to rank with confidence."]}, "run_times": {"this_property": ["r²SCAN single point (13 atoms, 5×5×5 k-mesh, spin-polarised): 71 s on 4 vCPUs (Intel Xeon).", "NumPy and SciPy, dipolar sum over the spin density: 22 s on 4 vCPUs (Intel Xeon).", "r²SCAN single point with force-theorem magnetic anisotropy, continued from the converged state (13 atoms, 5×5×5 k-mesh, 10×10×10 k-mesh for the non-self-consistent bands, spin-polarised): 8.6 min on 4 vCPUs (Intel Xeon).", "Together these used 40 vCPU-minutes."]}}